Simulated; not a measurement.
{"formula": "Fe3AuO", "space_group": "Cmcm", "property": "magnetic moments under pressure", "method": {"name": "r²SCAN, from cells of slightly less and more volume with the shape and atoms relaxed, at 0 K", "program": "dft", "known_error": "In our tests of r²SCAN on three strongly magnetic metals, the net moment's fall with pressure was within 12% of the measured one in two of them, but three times too small in YFe₂, and in 29 crystals whose d ln m/d ln V was 1 or more, another meta-GGA found no magnetic order in half, and typically differed by a factor of two in the rest."}, "notes": ["The values leave out spin–orbit coupling.", "The remaining notes are on the crystal's structure and ground state.", "r²SCAN can give a metal moments that are too large, or that the real one lacks, and can choose the wrong order.", "r²SCAN puts the magnetic metals Cr, Fe and Co too low in energy beside many of their compounds, so this crystal's energy above the hull may be too high."], "caution": "The crystal's structure or ground state is in some doubt; see the notes after the results.", "structure": {"cell": {"a": 2.77, "b": 10.223, "c": 8.804}, "sites": [["Fe", "4c", 0, 0.0011, 0.25], ["Fe", "8f", 0, 0.3549, 0.528], ["Au", "4c", 0, 0.2677, 0.25], ["O", "4a", 0, 0, 0]], "relaxed_in": "r²SCAN", "starting_structure": "a calculated one from the Alexandria database"}, "values": {"log_moment_slope_with_log_volume": 0.4, "hydrostatic_bulk_modulus_GPa": 157}, "ground_state": {"method": "r²SCAN", "program": "dft", "energy_above_hull_meV_per_atom": 230, "magnetic_order": "ferromagnetic"}, "notes_on_the_results": {"notes": ["With 2% less and more volume (steps of 0.02 in ln V), and the shape and atoms relaxed, in the same magnetic order, the pressure changes by +3.34 and −2.94 GPa, which is a bulk modulus of 157 GPa. Each 1% of volume changes a by 0.35%, b by 0.24% and c by 0.41%.", "The integral of the spin density's size, which is 2.13 μB per atom, changes by −0.77% when squeezed and by +0.85% when stretched, so d ln m/d ln V is 0.40. The net moment changes by −0.062 and +0.080 μB per formula unit.", "The remaining notes are on the crystal's structure and ground state.", "The crystal's relaxation began in space group C222_1 with 10 atoms in the primitive cell, and ended within 0.03 Å of the higher symmetry of space group Cmcm.", "The search of magnetic orders also led to another form, with space group Amm2 and 12.62 Å³ per atom, which is 10 meV per atom lower, and which the energy above the hull doesn't count."]}, "run_times": {"this_property": ["r²SCAN relaxation in a fixed cell, 6 runs (10 atoms, 800 k-points, spin-polarised): from 26 s to 81 s (both of those: 4 steps) on 16 vCPUs, summing to 4.6 min."]}}